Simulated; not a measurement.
{"material": "amorphous Ta₂O₅ on monolayer MoS₂", "family": "amorphous insulators on monolayer channels", "design": {"channel": "MoS2", "host": "Ta", "guest": null, "share": 0.1, "nitrogen": 0}, "what": "one periodic stack of amorphous Ta₂O₅ and monolayer MoS₂, with two interfaces", "formula": "Mo12Ta30H8O79S24", "method": "A stack is periodic, with one perfect trigonal prismatic sheet of 12 formula units between the two faces of a film of the insulator. The film was melted and quenched alone by the learned potential PET-MAD, with every mass set to 25 u, and four hydrogens on each face, which extra anions balance (two H₂O in an oxide). Restraints kept it within 21 Å, the anions apart, and each hydrogen on an anion near its face. That potential, with D3's dispersion, laid the sheet on the film and set the stack's height. Then r²SCAN+rVV10 relaxed its atoms for up to about eight steps at Γ, and r²SCAN at one other k-point lined up the sheet and the film's middle by the potentials at their atoms. The insulator's edges are medians over 6 cells of the glass alone, which PET-MAD quenched and r²SCAN relaxed. They are from PBE0 with 1/ε∞ of exact exchange, in one snapshot of PET-MAD's zero-point and 300 K vibrations. The sheet is cut from the 2H crystal, as r²SCAN+rVV10 relaxes that. Its edges are the free sheet's in HSE06, each moved as spin–orbit coupling moves r²SCAN's. The code is our DFT code, but for the crystal, the spin–orbit shifts and the glass's ε∞, which are VASP's.", "check_against_measurements": {"summary": "This method failed its check, against 20 barriers for holes by photoemission on MoS₂ and WS₂ of one or more layers. A change of insulator was 1.31 eV off (root mean square), where 0.5 was allowed and predicting no change gives 1.28. The values were 1.0 eV off, and the worst, one each of TiO₂ and ZnO, 2.5 eV. Three changes of channel on silica were 0.95 eV off, against 0.57. Six conduction edges by internal photoemission were from 0.4 eV too low to 1.4 eV too high. These figures are from before hydrogen was tethered to the anions in the melt. The channel's gap, which the barrier for electrons subtracts, is unchecked, as are the density, the permittivity and the bonds.", "properties": {}}, "caveats": ["The barriers rest on the dipoles of the film's faces, which the potential and the assumed amount of hydrogen set, and the standard errors leave that out. The potential feels no long-range field, and nothing keeps a film unpolarised. So a stack's barriers are for the film's middle, between faces whose own can differ by 2 eV. An insulator that is grown on a sheet may meet it quite differently, and its screening of the sheet's gap isn't included.", "A stack has a gap if r²SCAN gives it over 0.3 eV at its one k-point. The others are averaged in, and the mean is unsound if they are the majority.", "By our own rule, a cell is partly crystallised if its cations' strongest Bragg peak is over half a perfect crystal's. Glassy ones have 0.15 to 0.4 of it, and some lie between.", "The hybrid's gaps of these glasses can miss those of real films by about 2 eV either way. Silica's is 9.9 eV against a measured 8.9 (Afanas'ev and Stesmans, 2000).", "The quick quench leaves defects in some films, such as molecules of water, or silicon with under four anions."], "this_stack": {"electron_barrier_ev": 0.777, "hole_barrier_ev": 2.814, "r2scan_gap_at_one_k_point_ev": 1.999}, "mean_of_all_stacks": {"electron_barrier_ev": 1.16, "hole_barrier_ev": 2.431, "percent_with_a_gap": 100.0}, "partly_crystallised": false, "strongest_bragg_peak_of_the_cations": 0.284, "closest_pair_across_without_hydrogen": {"atoms": "S–O", "angstrom": 2.88}, "hydrogens_on_no_anion": 0, "oxygens_with_two_or_more_hydrogens": 2, "quench_ps": 13.8, "structure_from_learned_potential": {"lattice_angstrom": [[11.0, 0.0, 0.0], [-5.5, 9.526, 0.0], [0.0, 0.0, 24.918]], "sites_fractional": [["Mo", 0.1768, 0.672, 0.0553], ["S", 0.8411, 0.339, 0.9941], ["S", 0.8433, 0.3394, 0.1184], ["Mo", 0.3421, 0.0049, 0.0561], ["S", 0.0095, 0.6717, 0.9933], ["S", 0.0116, 0.6731, 0.1177], ["Mo", 0.1762, 0.1724, 0.0557], ["S", 0.843, 0.8388, 0.9932], ["S", 0.8423, 0.8416, 0.1171], ["Mo", 0.3421, 0.5053, 0.0559], ["S", 0.0106, 0.1731, 0.993], ["S", 0.009, 0.1722, 0.1176], ["Mo", 0.5082, 0.8389, 0.0554], ["S", 0.177, 0.5056, 0.9932], ["S", 0.176, 0.506, 0.118], ["Mo", 0.5084, 0.3388, 0.0565], ["S", 0.1771, 0.0064, 0.9934], ["S", 0.1752, 0.0054, 0.1183], ["Mo", 0.6755, 0.6735, 0.0559], ["S", 0.343, 0.3392, 0.9939], ["S", 0.3412, 0.339, 0.1186], ["Mo", 0.8423, 0.0066, 0.0549], ["S", 0.5086, 0.6721, 0.9931], ["S", 0.5085, 0.6733, 0.118], ["Mo", 0.6745, 0.1719, 0.0564], ["S", 0.3426, 0.8395, 0.9931], ["S", 0.3421, 0.8383, 0.1179], ["Mo", 0.8434, 0.5065, 0.0563], ["S", 0.5086, 0.1722, 0.9943], ["S", 0.5078, 0.1715, 0.119], ["Mo", 0.01, 0.8393, 0.0556], ["S", 0.6766, 0.5066, 0.9946], ["S", 0.6767, 0.5079, 0.1187], ["Mo", 0.01, 0.3392, 0.0555], ["S", 0.6744, 0.0069, 0.9933], ["S", 0.6754, 0.0049, 0.1179], ["O", 0.1774, 0.3892, 0.54], ["Ta", 0.8269, 0.9682, 0.8027], ["O", 0.3767, 0.4239, 0.6482], ["O", 0.4903, 0.8421, 0.8523], ["Ta", 0.9792, 0.5502, 0.4814], ["O", 0.344, 0.8979, 0.6232], ["O", 0.5188, 0.5908, 0.8529], ["O", 0.0651, 0.6865, 0.6619], ["O", 0.2572, 0.9426, 0.715], ["Ta", 0.9372, 0.9797, 0.438], ["Ta", 0.526, 0.9427, 0.6436], ["O", 0.7512, 0.5081, 0.8258], ["O", 0.9911, 0.1105, 0.5694], ["Ta", 0.2623, 0.4521, 0.6971], ["Ta", 0.7934, 0.3196, 0.7474], ["O", 0.3467, 0.7845, 0.7703], ["O", 0.6792, 0.0529, 0.5982], ["Ta", 0.0535, 0.4302, 0.3737], ["O", 0.8531, 0.539, 0.257], ["O", 0.525, 0.3462, 0.9007], ["O", 0.4052, 0.2548, 0.426], ["Ta", 0.5535, 0.4376, 0.841], ["O", 0.6645, 0.4852, 0.4055], ["O", 0.8186, 0.0905, 0.4774], ["O", 0.7998, 0.2348, 0.6822], ["O", 0.0098, 0.5824, 0.3995], ["O", 0.0781, 0.5826, 0.5457], ["O", 0.0403, 0.746, 0.472], ["Ta", 0.3389, 0.5662, 0.5288], ["O", 0.551, 0.7222, 0.3965], ["O", 0.675, 0.3995, 0.6113], ["O", 0.854, 0.2727, 0.3756], ["Ta", 0.7401, 0.2537, 0.6128], ["O", 0.8352, 0.0167, 0.3845], ["Ta", 0.6958, 0.7707, 0.6982], ["Ta", 0.7329, 0.1096, 0.4148], ["O", 0.1627, 0.3297, 0.7509], ["O", 0.7911, 0.4593, 0.4906], ["O", 0.6224, 0.207, 0.7776], ["Ta", 0.3221, 0.0723, 0.6388], ["O", 0.3054, 0.6404, 0.591], ["O", 0.7309, 0.8894, 0.8804], ["O", 0.0391, 0.7765, 0.3243], ["O", 0.8791, 0.7395, 0.7001], ["O", 0.2292, 0.6169, 0.6922], ["O", 0.9027, 0.7123, 0.5856], ["O", 0.9467, 0.789, 0.2131], ["O", 0.811, 0.8733, 0.6297], ["O", 0.9812, 0.1343, 0.8207], ["O", 0.4095, 0.5759, 0.743], ["O", 0.427, 0.3069, 0.7926], ["O", 0.709, 0.6634, 0.3014], ["Ta", 0.5118, 0.428, 0.598], ["O", 0.0745, 0.167, 0.4623], ["O", 0.3774, 0.727, 0.4828], ["O", 0.8268, 0.7736, 0.4025], ["O", 0.8713, 0.8156, 0.8178], ["O", 0.6113, 0.8211, 0.7696], ["O", 0.9054, 0.4578, 0.6253], ["O", 0.3248, 0.1808, 0.6965], ["O", 0.8952, 0.891, 0.5063], ["O", 0.5444, 0.9917, 0.7154], ["O", 0.1521, 0.0478, 0.7989], ["O", 0.538, 0.3798, 0.5223], ["O", 0.0409, 0.6931, 0.7768], ["O", 0.9493, 0.3646, 0.7872], ["Ta", 0.532, 0.9806, 0.7924], ["O", 0.1412, 0.3168, 0.3701], ["O", 0.8403, 0.95, 0.7278], ["Ta", 0.949, 0.9137, 0.5816], ["Ta", 0.8453, 0.6626, 0.7768], ["O", 0.393, 0.0232, 0.8149], ["O", 0.537, 0.1439, 0.637], ["Ta", 0.9053, 0.7903, 0.2806], ["Ta", 0.3165, 0.1127, 0.7709], ["O", 0.2796, 0.8482, 0.3983], ["O", 0.0341, 0.4646, 0.3024], ["O", 0.4961, 0.5691, 0.5557], ["Ta", 0.4029, 0.7645, 0.4095], ["Ta", 0.9962, 0.2365, 0.5195], ["O", 0.2272, 0.3034, 0.8681], ["O", 0.6343, 0.1958, 0.4512], ["O", 0.7231, 0.0658, 0.8143], ["O", 0.5535, 0.7881, 0.6594], ["O", 0.6651, 0.6274, 0.7526], ["O", 0.1056, 0.3963, 0.6441], ["O", 0.1335, 0.9781, 0.6109], ["Ta", 0.5945, 0.3423, 0.4586], ["Ta", 0.1879, 0.753, 0.7291], ["O", 0.0253, 0.4052, 0.4584], ["Ta", 0.1149, 0.5625, 0.6212], ["Ta", 0.8394, 0.5934, 0.6448], ["Ta", 0.3155, 0.3564, 0.4034], ["Ta", 0.43, 0.6701, 0.8106], ["Ta", 0.6537, 0.6367, 0.3736], ["O", 0.4486, 0.471, 0.3561], ["O", 0.3519, 0.4755, 0.4593], ["Ta", 0.0936, 0.798, 0.3984], ["O", 0.5561, 0.9585, 0.3933], ["O", 0.2574, 0.5986, 0.3801], ["O", 0.9997, 0.3502, 0.8892], ["O", 0.2422, 0.5393, 0.8288], ["Ta", 0.1002, 0.3399, 0.8286], ["O", 0.0905, 0.9701, 0.4071], ["O", 0.3788, 0.2284, 0.5935], ["O", 0.6556, 0.5924, 0.6459], ["O", 0.8067, 0.4866, 0.7213], ["O", 0.927, 0.9684, 0.2904], ["O", 0.863, 0.2797, 0.5533], ["H", 0.9722, 0.49, 0.2835], ["H", 0.8772, 0.5743, 0.2205], ["H", 0.8975, 0.0011, 0.3218], ["H", 0.7535, 0.4732, 0.2566], ["H", 0.7232, 0.8012, 0.8907], ["H", 0.9186, 0.3603, 0.8842], ["H", 0.2099, 0.2084, 0.87], ["H", 0.6316, 0.874, 0.8782]]}, "structure_after_r2scan": {"lattice_angstrom": [[11.0, 0.0, 0.0], [-5.5, 9.526, 0.0], [0.0, 0.0, 24.918]], "sites_fractional": [["Mo", 0.1751, 0.6816, 0.0559], ["S", 0.8401, 0.3484, 0.994], ["S", 0.8418, 0.3489, 0.119], ["Mo", 0.3409, 0.0151, 0.0566], ["S", 0.0079, 0.6815, 0.9932], ["S", 0.0089, 0.6817, 0.1182], ["Mo", 0.1745, 0.1819, 0.0564], ["S", 0.841, 0.8483, 0.993], ["S", 0.8409, 0.8502, 0.1179], ["Mo", 0.3414, 0.5152, 0.0565], ["S", 0.0089, 0.1828, 0.9931], ["S", 0.0073, 0.1818, 0.1186], ["Mo", 0.5078, 0.8489, 0.0561], ["S", 0.1759, 0.5154, 0.9935], ["S", 0.1745, 0.5152, 0.1189], ["Mo", 0.508, 0.3486, 0.0567], ["S", 0.175, 0.0157, 0.9935], ["S", 0.1733, 0.0145, 0.119], ["Mo", 0.6745, 0.6824, 0.0562], ["S", 0.342, 0.3487, 0.9942], ["S", 0.3409, 0.3484, 0.1193], ["Mo", 0.8411, 0.0161, 0.0554], ["S", 0.5076, 0.682, 0.9934], ["S", 0.5082, 0.6825, 0.1189], ["Mo", 0.6737, 0.1817, 0.0567], ["S", 0.3414, 0.8492, 0.9934], ["S", 0.3411, 0.8481, 0.1189], ["Mo", 0.8413, 0.5157, 0.0563], ["S", 0.5073, 0.1815, 0.9942], ["S", 0.5073, 0.1816, 0.1195], ["Mo", 0.0077, 0.8485, 0.056], ["S", 0.6746, 0.5155, 0.9941], ["S", 0.6752, 0.5164, 0.1193], ["Mo", 0.0085, 0.3489, 0.056], ["S", 0.6735, 0.0163, 0.9934], ["S", 0.6749, 0.0151, 0.1188], ["O", 0.177, 0.3806, 0.5419], ["Ta", 0.8387, 0.9769, 0.7966], ["O", 0.3768, 0.4193, 0.6492], ["O", 0.506, 0.8625, 0.8481], ["Ta", 0.9797, 0.543, 0.4825], ["O", 0.338, 0.8876, 0.6209], ["O", 0.5179, 0.5966, 0.8523], ["O", 0.0604, 0.678, 0.6637], ["O", 0.2507, 0.9379, 0.7115], ["Ta", 0.9332, 0.97, 0.4383], ["Ta", 0.5204, 0.9311, 0.6412], ["O", 0.7444, 0.5056, 0.8282], ["O", 0.9884, 0.0991, 0.5699], ["Ta", 0.2661, 0.4535, 0.6982], ["Ta", 0.7894, 0.302, 0.7512], ["O", 0.3516, 0.7912, 0.769], ["O", 0.6795, 0.0445, 0.5989], ["Ta", 0.0522, 0.4209, 0.3751], ["O", 0.8676, 0.5466, 0.2517], ["O", 0.5142, 0.345, 0.8989], ["O", 0.4061, 0.2486, 0.4279], ["Ta", 0.5448, 0.4377, 0.8399], ["O", 0.6655, 0.478, 0.406], ["O", 0.8175, 0.081, 0.4786], ["O", 0.7953, 0.2276, 0.6831], ["O", 0.0091, 0.5752, 0.4011], ["O", 0.085, 0.5757, 0.5457], ["O", 0.0404, 0.7388, 0.4731], ["Ta", 0.3366, 0.5592, 0.5306], ["O", 0.5476, 0.7141, 0.3937], ["O", 0.6707, 0.3895, 0.6142], ["O", 0.8532, 0.2651, 0.3769], ["Ta", 0.7385, 0.2451, 0.6134], ["O", 0.8323, 0.0089, 0.3851], ["Ta", 0.6939, 0.7627, 0.6988], ["Ta", 0.7321, 0.103, 0.4166], ["O", 0.1707, 0.3332, 0.7523], ["O", 0.792, 0.4531, 0.4925], ["O", 0.6106, 0.2083, 0.781], ["Ta", 0.3183, 0.0633, 0.6363], ["O", 0.3077, 0.6336, 0.5939], ["O", 0.7461, 0.9231, 0.8752], ["O", 0.0399, 0.7711, 0.3252], ["O", 0.8753, 0.7293, 0.7012], ["O", 0.2283, 0.6151, 0.6938], ["O", 0.8993, 0.6989, 0.5868], ["O", 0.9564, 0.8001, 0.2136], ["O", 0.8045, 0.8593, 0.628], ["O", 0.9842, 0.1447, 0.8201], ["O", 0.4165, 0.5825, 0.7421], ["O", 0.4177, 0.3065, 0.7907], ["O", 0.7089, 0.6527, 0.3014], ["Ta", 0.5094, 0.4203, 0.5988], ["O", 0.0732, 0.1584, 0.4631], ["O", 0.3825, 0.7223, 0.4844], ["O", 0.8231, 0.7657, 0.4032], ["O", 0.8688, 0.8153, 0.8146], ["O", 0.6218, 0.8205, 0.7676], ["O", 0.904, 0.4505, 0.6242], ["O", 0.3252, 0.1777, 0.693], ["O", 0.8889, 0.8784, 0.5062], ["O", 0.5367, 0.9893, 0.712], ["O", 0.1373, 0.0463, 0.7911], ["O", 0.5408, 0.3773, 0.5232], ["O", 0.0413, 0.6928, 0.7781], ["O", 0.9545, 0.3691, 0.788], ["Ta", 0.5297, 0.9916, 0.7887], ["O", 0.14, 0.3085, 0.3704], ["O", 0.8476, 0.947, 0.7229], ["Ta", 0.9434, 0.8991, 0.581], ["Ta", 0.8428, 0.6553, 0.7785], ["O", 0.3795, 0.0195, 0.8105], ["O", 0.5318, 0.133, 0.6318], ["Ta", 0.906, 0.7835, 0.2804], ["Ta", 0.307, 0.1143, 0.7677], ["O", 0.2787, 0.8391, 0.3986], ["O", 0.0346, 0.4611, 0.3045], ["O", 0.4946, 0.5631, 0.5568], ["Ta", 0.4024, 0.7562, 0.411], ["Ta", 0.9967, 0.2273, 0.5211], ["O", 0.2341, 0.314, 0.8684], ["O", 0.6353, 0.1904, 0.4532], ["O", 0.737, 0.0846, 0.7926], ["O", 0.5525, 0.7813, 0.6595], ["O", 0.6621, 0.6162, 0.7525], ["O", 0.1055, 0.3937, 0.6464], ["O", 0.1297, 0.9683, 0.6087], ["Ta", 0.5956, 0.337, 0.4597], ["Ta", 0.1862, 0.7515, 0.7296], ["O", 0.0241, 0.3966, 0.459], ["Ta", 0.1139, 0.5581, 0.6226], ["Ta", 0.8345, 0.5815, 0.6467], ["Ta", 0.313, 0.347, 0.4054], ["Ta", 0.4374, 0.68, 0.809], ["Ta", 0.6508, 0.6269, 0.3728], ["O", 0.4473, 0.461, 0.358], ["O", 0.3502, 0.4662, 0.4611], ["Ta", 0.093, 0.7899, 0.3991], ["O", 0.5551, 0.9514, 0.397], ["O", 0.2537, 0.5876, 0.3845], ["O", 0.0118, 0.3642, 0.8908], ["O", 0.2477, 0.5492, 0.8254], ["Ta", 0.1053, 0.3496, 0.8297], ["O", 0.0883, 0.9614, 0.409], ["O", 0.3741, 0.2221, 0.5919], ["O", 0.6536, 0.5844, 0.6471], ["O", 0.8075, 0.4721, 0.7236], ["O", 0.9233, 0.9588, 0.293], ["O", 0.8632, 0.2711, 0.554], ["H", 0.9783, 0.4891, 0.2831], ["H", 0.9032, 0.5823, 0.2159], ["H", 0.8896, 0.9871, 0.3245], ["H", 0.7705, 0.4752, 0.2465], ["H", 0.754, 0.8518, 0.8952], ["H", 0.9306, 0.3748, 0.8935], ["H", 0.2193, 0.2229, 0.8782], ["H", 0.6424, 0.8967, 0.8731]]}, "definitions": "The barrier for holes is the channel's valence edge less the insulator's, and that for electrons is the insulator's conduction edge less the channel's. By our own rule, the glass's valence edge passes over one filled level for every 20 anions, which in oxides usually puts it 0.2 to 0.7 eV under the highest, and with nitrogen can put it further. Its conduction edge passes over up to as many empty levels that are spread over fewer than ten atoms.", "run_times": ["r²SCAN and HSE06 on the channel in our DFT code, 2 runs (3 to 12 atoms): 8 to 30 s each on 16 vCPUs (AMD EPYC, Intel Xeon).", "melt, quench and vibrations of the glass with PET-MAD, 6 runs (98 atoms): 900 to 1,981 s each on 4 vCPUs (AMD EPYC, Intel Xeon).", "r²SCAN relaxation of the glass in our DFT code, 6 runs (98 atoms): 135 to 507 s each on 16 vCPUs (AMD EPYC, Intel Xeon).", "levels of the glass in our DFT code, once with HSE06 and twice with dielectric-dependent PBE0, 6 runs (98 atoms): 205 to 414 s each on 16 vCPUs (AMD EPYC).", "melt and quench of the film with PET-MAD, 16 runs (117 atoms): 723 to 2,313 s each on 4 vCPUs (AMD EPYC, Intel Xeon).", "relaxation of the sheet on the film with PET-MAD and D3, 16 runs (153 atoms): 274 to 653 s each on 4 vCPUs (AMD EPYC, Intel Xeon).", "r²SCAN+rVV10 relaxation of the stack in our DFT code, 16 runs (153 atoms): 65 to 194 s each on 16 vCPUs (AMD EPYC, Intel Xeon)."]}